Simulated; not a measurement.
{"series": "Core levels of the products of the adsorption of compounds of Al on fluorinated wurtzite ZnO(10-10), with 11.9 F per nm²", "what_changes": "the ligands", "about": "These values are gathered from the members' own records, and the series may have further members that aren't given here. A pair of members is compared in the methods that have both. The methods disagree on it if two put it in opposite orders, each by more than any stated margin, and it's otherwise too close to tell if one is within that margin. Signs are counted likewise. A percentage is null where the mean size is within the margin. Agreement between methods doesn't show that they're right.", "quantities": [{"quantity": "Al 2p3/2 binding energy from the clean face's vacuum level, in eV", "methods_and_checks": ["Plane-wave PAW DFT in VASP 6.6.1, as the difference of total energies with and without a core hole, corrected on a surface for the hole's periodic images. Each functional takes the same structure, which r²SCAN+rVV10 in our DFT code relaxed, mostly from a learned potential's proposal. Each element's binding energies are tied to one measured line, so the functionals' agreement on their size shows little, and it's their changes between members that test them. The runs have a frozen core, and on our test molecules r²SCAN's 2p shifts of Al, Si, P and S were on average 6 to 7% larger than all-electron PySCF's, by up to 0.6 eV, and some metals' were off by as large a share or more. A small shift whose initial- and final-state parts nearly cancel can be off by a larger one. A member with unlike atoms of an element gives the sort that its note names. Unless the quantity names an element, that atom can be of another element from one member to the next, as the one that binds comes first. Outside metals each face has its own zero, its vacuum level, so a change of binding energy between faces includes that of their potentials, and spectra wouldn't show it as it stands. Members can differ in their site and coverage, and their own records have the known errors."], "members": [{"member": "AlCl3", "note": "2p3/2 of Al in AlCl2, bonded to 2 Cl, and to F and O of the surface; its sort is unchecked against measurements", "r²SCAN": 81.26, "HSE06": 81.35, "PBEsol": 80.9}, {"member": "AlMe2Cl", "note": "2p3/2 of Al in C2H6Al, bonded to 2 C, and to F and O of the surface; its sort is unchecked against measurements", "r²SCAN": 80.01, "HSE06": 80.05, "PBEsol": 79.8}], "agreement": {"margin": 0.1, "all methods": {"on_each_member's_sign": {"agree": 2, "disagree": 0}, "on_each_pair's_order": {"agree": 1, "disagree": 0}}, "HSE06 against r²SCAN": {"on_each_member's_sign": {"agree": 2, "disagree": 0}, "on_each_pair's_order": {"agree": 1, "disagree": 0}, "mean_difference": 0.065, "mean_absolute_difference_as_percent_of_the_mean_size": 0.1, "mean_absolute_difference_in_changes_between_members_as_percent_of_their_mean_size": 4.0}, "PBEsol against r²SCAN": {"on_each_member's_sign": {"agree": 2, "disagree": 0}, "on_each_pair's_order": {"agree": 1, "disagree": 0}, "mean_difference": -0.285, "mean_absolute_difference_as_percent_of_the_mean_size": 0.4, "mean_absolute_difference_in_changes_between_members_as_percent_of_their_mean_size": 12.0}}}, {"quantity": "shift of the named atom's line from the free molecule's, in eV", "methods_and_checks": ["Plane-wave PAW DFT in VASP 6.6.1, as the difference of total energies with and without a core hole, corrected on a surface for the hole's periodic images. Each functional takes the same structure, which r²SCAN+rVV10 in our DFT code relaxed, mostly from a learned potential's proposal. Each element's binding energies are tied to one measured line, so the functionals' agreement on their size shows little, and it's their changes between members that test them. The runs have a frozen core, and on our test molecules r²SCAN's 2p shifts of Al, Si, P and S were on average 6 to 7% larger than all-electron PySCF's, by up to 0.6 eV, and some metals' were off by as large a share or more. A small shift whose initial- and final-state parts nearly cancel can be off by a larger one. A member with unlike atoms of an element gives the sort that its note names. Unless the quantity names an element, that atom can be of another element from one member to the next, as the one that binds comes first. Outside metals each face has its own zero, its vacuum level, so a change of binding energy between faces includes that of their potentials, and spectra wouldn't show it as it stands. Members can differ in their site and coverage, and their own records have the known errors."], "members": [{"member": "AlCl3", "note": "2p3/2 of Al in AlCl2, bonded to 2 Cl, and to F and O of the surface; counted from free AlCl3's Al bonded to 3 Cl; its sort is unchecked against measurements", "r²SCAN": -1.38, "HSE06": -1.29, "PBEsol": -1.51}, {"member": "AlMe2Cl", "note": "2p3/2 of Al in C2H6Al, bonded to 2 C, and to F and O of the surface; counted from free AlMe2Cl's Al bonded to 2 C and Cl; its sort is unchecked against measurements", "r²SCAN": -0.44, "HSE06": -0.38, "PBEsol": -0.57}], "agreement": {"margin": 0.1, "all methods": {"on_each_member's_sign": {"agree": 2, "disagree": 0}, "on_each_pair's_order": {"agree": 1, "disagree": 0}}, "HSE06 against r²SCAN": {"on_each_member's_sign": {"agree": 2, "disagree": 0}, "on_each_pair's_order": {"agree": 1, "disagree": 0}, "mean_difference": 0.075, "mean_absolute_difference_as_percent_of_the_mean_size": 8.2, "mean_absolute_difference_in_changes_between_members_as_percent_of_their_mean_size": 3.2}, "PBEsol against r²SCAN": {"on_each_member's_sign": {"agree": 2, "disagree": 0}, "on_each_pair's_order": {"agree": 1, "disagree": 0}, "mean_difference": -0.13, "mean_absolute_difference_as_percent_of_the_mean_size": 14.3, "mean_absolute_difference_in_changes_between_members_as_percent_of_their_mean_size": 0.0}}}, {"quantity": "Cl 2p3/2 binding energy from the clean face's vacuum level, in eV", "methods_and_checks": ["Plane-wave PAW DFT in VASP 6.6.1, as the difference of total energies with and without a core hole, corrected on a surface for the hole's periodic images. Each functional takes the same structure, which r²SCAN+rVV10 in our DFT code relaxed, mostly from a learned potential's proposal. Each element's binding energies are tied to one measured line, so the functionals' agreement on their size shows little, and it's their changes between members that test them. The runs have a frozen core, and on our test molecules r²SCAN's 2p shifts of Al, Si, P and S were on average 6 to 7% larger than all-electron PySCF's, by up to 0.6 eV, and some metals' were off by as large a share or more. A small shift whose initial- and final-state parts nearly cancel can be off by a larger one. A member with unlike atoms of an element gives the sort that its note names. Unless the quantity names an element, that atom can be of another element from one member to the next, as the one that binds comes first. Outside metals each face has its own zero, its vacuum level, so a change of binding energy between faces includes that of their potentials, and spectra wouldn't show it as it stands. Members can differ in their site and coverage, and their own records have the known errors."], "members": [{"member": "AlCl3", "note": "2p3/2 of Cl, bonded to 2 Zn of the surface; its sort is unchecked against measurements", "r²SCAN": 205.59, "HSE06": 205.69, "PBEsol": 205.48}, {"member": "AlMe2Cl", "note": "2p3/2 of Cl, bonded to 2 Zn of the surface; its sort is unchecked against measurements", "r²SCAN": 205.46, "HSE06": 205.53, "PBEsol": 205.43}], "agreement": {"margin": 0.1, "all methods": {"on_each_member's_sign": {"agree": 2, "disagree": 0}, "on_each_pair's_order": {"agree": 0, "disagree": 0, "too_close_to_tell": 1}}, "HSE06 against r²SCAN": {"on_each_member's_sign": {"agree": 2, "disagree": 0}, "on_each_pair's_order": {"agree": 1, "disagree": 0}, "mean_difference": 0.085, "mean_absolute_difference_as_percent_of_the_mean_size": 0.0, "mean_absolute_difference_in_changes_between_members_as_percent_of_their_mean_size": 23.1}, "PBEsol against r²SCAN": {"on_each_member's_sign": {"agree": 2, "disagree": 0}, "on_each_pair's_order": {"agree": 0, "disagree": 0, "too_close_to_tell": 1}, "mean_difference": -0.07, "mean_absolute_difference_as_percent_of_the_mean_size": 0.0, "mean_absolute_difference_in_changes_between_members_as_percent_of_their_mean_size": 61.5}}}, {"quantity": "shift from the substrate's own line, of a surface atom that the species has changed, in eV", "methods_and_checks": ["Plane-wave PAW DFT in VASP 6.6.1, as the difference of total energies with and without a core hole, corrected on a surface for the hole's periodic images. Each functional takes the same structure, which r²SCAN+rVV10 in our DFT code relaxed, mostly from a learned potential's proposal. Each element's binding energies are tied to one measured line, so the functionals' agreement on their size shows little, and it's their changes between members that test them. The runs have a frozen core, and on our test molecules r²SCAN's 2p shifts of Al, Si, P and S were on average 6 to 7% larger than all-electron PySCF's, by up to 0.6 eV, and some metals' were off by as large a share or more. A small shift whose initial- and final-state parts nearly cancel can be off by a larger one. A member with unlike atoms of an element gives the sort that its note names. Unless the quantity names an element, that atom can be of another element from one member to the next, as the one that binds comes first. Outside metals each face has its own zero, its vacuum level, so a change of binding energy between faces includes that of their potentials, and spectra wouldn't show it as it stands. Members can differ in their site and coverage, and their own records have the known errors."], "members": [{"member": "AlCl3", "note": "1s of surface O bonded to 2 Zn, and to Al of the species; its sort is unchecked against measurements", "r²SCAN": 0.42, "HSE06": 0.43, "PBEsol": 0.34}, {"member": "AlMe2Cl", "note": "1s of surface O bonded to 2 Zn, and to Al of the species; its sort is unchecked against measurements", "r²SCAN": 0.16, "HSE06": 0.13, "PBEsol": 0.13}], "agreement": {"margin": 0.1, "all methods": {"on_each_member's_sign": {"agree": 2, "disagree": 0}, "on_each_pair's_order": {"agree": 1, "disagree": 0}}, "HSE06 against r²SCAN": {"on_each_member's_sign": {"agree": 2, "disagree": 0}, "on_each_pair's_order": {"agree": 1, "disagree": 0}, "mean_difference": -0.01, "mean_absolute_difference_as_percent_of_the_mean_size": 6.9, "mean_absolute_difference_in_changes_between_members_as_percent_of_their_mean_size": 15.4}, "PBEsol against r²SCAN": {"on_each_member's_sign": {"agree": 2, "disagree": 0}, "on_each_pair's_order": {"agree": 1, "disagree": 0}, "mean_difference": -0.055, "mean_absolute_difference_as_percent_of_the_mean_size": 19.0, "mean_absolute_difference_in_changes_between_members_as_percent_of_their_mean_size": 19.2}}}]}